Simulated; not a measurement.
{"formula": "Hf2NbMn8Al", "space_group": "P3m1", "property": "relaxed structure and formation energy", "method": {"name": "r²SCAN", "program": "dft", "known_error": "On magnetic metals in our tests, it missed measured formation enthalpies by 0.08 eV per atom and volumes by 2% on average. Its competing phases and elements may have used any of our builds. Put on one zero, their energies agreed within 0.13 meV per atom in nine of ten, but about one magnetic run in fifty ended in another state."}, "notes": ["A learned potential took the relaxation's first steps, and DFT finished it. No distortion of lower symmetry was looked for, except any that an order of spins or orbitals brings, so the crystal may be unstable against one.", "The values with spin–orbit coupling rest on a further run, with no atom moved and the spins started along c. All the others leave it out.", "The hull is built from a list of measured and predicted phases of these elements, in the same method. Most of those were relaxed by a learned potential and then loosely by DFT, which in a few left the potential's cell as it was.", "In our tests the cohesive energies of 22 transition metals missed by 0.4 eV per atom on average, and a compound carries its elements' errors in proportion.", "The states at the Fermi level are averaged over about 0.1 eV.", "A label such as Hf1 counts that element's sites, in the structure's order.", "Our list of phases has no other structure of this formula, so none was compared.", "r²SCAN can give a metal moments that are too large, or that the real one lacks, and can choose the wrong order.", "r²SCAN's large moments on Mn made several metals' volumes over 5% too large in our tests."], "caution": "Some of these results are doubtful; see the notes after them.", "structure": {"cell": {"a": 5.06, "c": 8.081}, "sites": [["Hf", "1a", 0, 0, 0], ["Hf", "1b", "1/3", "2/3", 0.4928], ["Nb", "1a", 0, 0, 0.638], ["Mn", "1c", "2/3", "1/3", 0.0674], ["Mn", "1c", "2/3", "1/3", 0.5684], ["Mn", "3d", 0.4953, 0.5047, 0.8158], ["Mn", "3d", 0.8385, 0.1615, 0.3157], ["Al", "1b", "1/3", "2/3", 0.1261]], "relaxed_in": "r²SCAN", "before_relaxation": {"source": "a calculated one, made by putting other elements into a structure from the Materials Project or the Crystallography Open Database and relaxing it with the learned potential PET-OMat", "space_group": "P3m1", "cell": {"a": 4.811, "c": 7.987}, "sites": [["Hf", "1a", 0, 0, 0], ["Hf", "1b", "1/3", "2/3", 0.4897], ["Nb", "1a", 0, 0, 0.6257], ["Mn", "1c", "2/3", "1/3", 0.0608], ["Mn", "1c", "2/3", "1/3", 0.5634], ["Mn", "3d", 0.4934, 0.5066, 0.8109], ["Mn", "3d", 0.8384, 0.1616, 0.3064], ["Al", "1b", "1/3", "2/3", 0.1212]]}}, "values": {"formation_energy_eV_per_atom": -0.139, "energy_above_hull_meV_per_atom": 35, "cohesive_energy_eV_per_atom": 4.19, "band_gap_eV": 0.0, "states_at_fermi_level_per_eV_per_atom": 0.73, "unenhanced_sommerfeld_coefficient_mJ_per_K2_per_mol_of_atoms": 1.72, "density_g_per_cm3": 8.49, "volume_Å3_per_atom": 14.93, "magnetic_order": "antiferromagnetic", "kind_of_order_is_decided_in_this_method": true, "net_moment_μB_per_formula_unit": 0.0, "formation_energy_with_spin_orbit_eV_per_atom": -0.142, "band_gap_with_spin_orbit_eV": 0.0, "states_at_fermi_level_with_spin_orbit_per_eV_per_atom": 0.73, "dimensions_of_bonding": 3, "is_polar": true, "nearest_neighbours_Å": {"Mn–Mn": 2.45, "Mn–Al": 2.88, "Hf–Mn": 2.91, "Nb–Mn": 2.91}, "neighbours": {"Hf1": "12 Mn (3 at 2.92, 6 at 2.94 and 3 at 2.97 Å), 1 Nb at 2.93 Å and 3 Al at 3.09 Å", "Hf2": "12 Mn (6 at 2.91, 3 at 2.97 and 3 at 2.98 Å), 1 Al at 2.96 Å and 3 Nb at 3.15 Å", "Nb": "12 Mn (6 at 2.91, 3 at 2.96 and 3 at 2.97 Å) and 4 Hf (1 at 2.93 and 3 at 3.15 Å)", "Mn1": "6 Mn (3 at 2.51 and 3 at 2.53 Å), 3 Al at 2.96 Å and 3 Hf at 2.97 Å [icosahedron]", "Mn2": "6 Mn (3 at 2.50 and 3 at 2.54 Å), 3 Nb at 2.97 Å and 3 Hf at 2.98 Å [icosahedron]", "Mn3": "6 Mn at 2.46 to 2.60 Å, 1 Al at 2.88 Å, 2 Nb at 2.91 Å and 3 Hf (2 at 2.94 and 1 at 2.97 Å) [icosahedron]", "Mn4": "6 Mn at 2.45 to 2.61 Å, 3 Hf (2 at 2.91 and 1 at 2.92 Å), 2 Al at 2.96 Å and 1 Nb at 2.96 Å [icosahedron]", "Al": "12 Mn (3 at 2.88 and 9 at 2.96 Å) and 4 Hf (1 at 2.96 and 3 at 3.09 Å)"}, "lowest_mixture_of_other_formulas": [{"formula": "HfMn2", "space_group": "P6_3/mmc", "share_of_atoms": 0.5, "formation_energy_eV_per_atom": -0.192, "structure_is_from": "the Materials Project"}, {"formula": "Nb2Mn3Al", "space_group": "P6_3/mmc", "share_of_atoms": 0.25, "formation_energy_eV_per_atom": -0.19, "structure_is_from": "Alexandria"}, {"formula": "Mn3Al", "space_group": "I4/mmm", "share_of_atoms": 0.167, "formation_energy_eV_per_atom": -0.186, "structure_is_from": "our own calculations"}, {"formula": "Mn", "share_of_atoms": 0.083}], "energy_above_that_mixture_meV_per_atom": 35}, "notes_on_the_results": {"notes": ["The formation energy is relative to hcp Hf, bcc Nb, antiferromagnetic δ-Mn (lower in r²SCAN than its usual form) and fcc Al.", "In its magnetic order, a distortion strains the crystal by up to 1.4% and shifts atoms by up to 0.07 Å, which is averaged out in the structure that is given."]}, "run_times": {"relaxation_and_ground_state": ["r²SCAN single point, 7 runs (spin-polarised): from 92 s (12 atoms, 288 k-points, light settings) to 15 min (12 atoms, 320 k-points, light settings) on 4 vCPUs, summing to 51 min.", "r²SCAN single point, 4 runs (12 atoms, spin-polarised): from 89 s (288 k-points, light settings) to 5.2 min (320 k-points, light settings) on 16 vCPUs, summing to 12 min.", "r²SCAN single point, 2 runs (12 atoms, 320 k-points, spin-polarised, light settings): 23 s to 2.6 min each on one H100 GPU.", "r²SCAN single point (24 atoms, 160 k-points, spin-polarised, light settings): 17 min on 32 vCPUs (AMD EPYC).", "r²SCAN relaxation, 3 runs (spin-polarised): from 37 s (12 atoms, 288 k-points, 7 steps) to 5.4 min (24 atoms, 128 k-points, 10 steps) on 16 vCPUs (AMD EPYC), summing to 7.5 min.", "r²SCAN relaxation, 5 runs (12 atoms, spin-polarised): from 71 s (240 k-points, 2 steps) to 6.7 min (288 k-points, 8 steps) on 4 vCPUs, summing to 18 min.", "r²SCAN single point, 43 runs: from 18 s (12 atoms, 320 k-points, light settings) to 10 min (24 atoms, 192 k-points, spin-polarised, light settings) on 4 vCPUs, summing to 58 min.", "r²SCAN single point, 9 runs (spin-polarised, light settings): from 20 s to 46 s (both of those: 12 atoms, 320 k-points) on 16 vCPUs, summing to 4.9 min.", "r²SCAN single point, 6 runs (spin-polarised): from 4 s (12 atoms, 320 k-points, light settings) to 6 s (24 atoms, 160 k-points, light settings) on one H100 GPU, summing to 29 s.", "r²SCAN single point, with its SCF unconverged, 3 runs (spin-polarised, light settings): from 7.1 min (12 atoms, 320 k-points) to 38 min (24 atoms, 160 k-points) on 4 vCPUs, summing to 68 min.", "r²SCAN single point, 2 runs (12 atoms, spin-polarised): 62 s (288 k-points, light settings) and 1.9 min (700 k-points) on 4 vCPUs (Intel Xeon 6975P-C).", "r²SCAN single point (24 atoms, 144 k-points, spin-polarised, light settings): 4 s on one H100 GPU.", "r²SCAN single point, 2 runs (24 atoms, 144 k-points, spin-polarised, light settings): 39 to 90 s each on 16 vCPUs.", "r²SCAN relaxation (12 atoms, 288 k-points, spin-polarised, 7 steps): 6 s on one H100 GPU.", "r²SCAN single point with band energies (24 atoms, 240 k-points, bands at 192 k-points, spin-polarised): 3.0 min on 16 vCPUs (AMD EPYC).", "r²SCAN single point with density of states (24 atoms, 54 k-points, 432-point k-mesh for the density of states, spin-polarised): 49 s on 16 vCPUs (AMD EPYC).", "r²SCAN+SOC single point with density of states (24 atoms, 54 k-points, 432-point k-mesh for the density of states): 10 s on one H100 GPU.", "Together these used 30 vCPU-hours and 3.8 min of an H100."]}}